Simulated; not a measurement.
{"formula": "AgGaSe2", "space_group": "Pmn2_1", "property": "surface energy and work function", "of": {"face": "(1 1 0)", "termination": "Ga (out of GaSe), with Se (out of GaSe) at 0.88 Å and Se at 1.75 Å beneath it as cut"}, "method": {"name": "r²SCAN+rVV10 on a slab", "program": "dft", "known_error": "In our r²SCAN tests, work functions were 0.2 eV too low on average and up to 0.7 (37 faces of 16 crystals), and five elements' mean surface energies within 21% of measurement; compounds' are untested."}, "notes": ["The surface stress is rough: in our test on one face of a metal, it went from 0.8 to 1.9 N/m with the mesh and the thickness.", "The cut isn't flat, but goes round some atoms.", "The cut breaks 7.4 Ga–Se (2.46 to 2.52 Å) and 3.7 Ag–Se (2.60 Å) bonds per nm², for the two new faces together.", "The slab is bare and stoichiometric. A learned potential (PET-OMat) chose its cut and starting positions, from which r²SCAN+rVV10 relaxed it, with its middle held. A reconstruction may have been missed, and no other thickness was tried.", "The remaining notes are on the crystal's structure and ground state.", "r²SCAN+rVV10 puts Cu's and Ag's filled d levels too high, so such a compound's gap is typically 0.6 to 1.1 eV too narrow, and can close."], "caution": "Some of these results are doubtful; see the notes after them.", "structure": {"cell": {"a": 4.056, "b": 8.348, "c": 5.857}, "sites": [["Ag", "2a", 0, 0.1417, 0], ["Ga", "2a", 0, 0.6294, 0.0336], ["Se", "2a", 0, 0.3902, 0.28], ["Se", "2a", 0, 0.8703, 0.2235]], "relaxed_in": "r²SCAN+rVV10", "starting_structure": "a calculated one from the Alexandria database", "slab": {"atoms": 24, "thickness_A": 10.9, "surface_cell": {"a": 5.86, "b": 9.28, "gamma": 90.0}}}, "values": {"surface_energy_J_per_m2": 0.39, "work_function_eV": null, "tensile_surface_stress_averaged_over_directions_N_per_m": -0.3, "outer_atoms_move_out_from_slab_middle_A": {"Ga": -1.97}}, "ground_state": {"method": "r²SCAN+rVV10", "program": "dft", "energy_above_hull_meV_per_atom": 90, "magnetic_order": "none"}, "notes_on_the_results": {"notes": ["The crystal has next to no gap, but the slab has one of 1.54 eV, and its Fermi level is taken at the middle of that. So its levels are unreliable, and aren't given as values.", "Relaxing moves Ga atoms by up to 2.1 Å, so the values are of a face that has rearranged, and may no longer end as it was cut.", "The atoms of so soft a crystal can stay where the learned potential left them, with forces under the limit, so the outer atoms' moves are unsure.", "Another cut of this face gives 0.42 J/m².", "The remaining notes are on the crystal's structure and ground state.", "The crystal lies 90 meV per atom above another structure of this formula, a measured one (COD 1509351) in space group I-42d."]}, "run_times": {"this_property": ["The learned potential PET-OMat, first guess at the structure, which DFT may not use (8 atoms): 10 s on 4 vCPUs (AMD EPYC).", "The learned potential PET-OMat, screening and relaxations of candidate slabs, 3 runs (at most 112 atoms): from 22 s (1 face) to 3.0 min (13 faces) on 16 vCPUs, summing to 4.4 min.", "r²SCAN+rVV10 relaxation in a fixed cell, 4 runs (cell with vacuum): from 23 s (16 atoms, 63 k-points, 5 steps) to 74 s (24 atoms, 35 k-points, 6 steps) on 16 vCPUs, summing to 3.5 min.", "r²SCAN+rVV10 single point, 7 runs: from 15 s (8 atoms, 1,120 k-points) to 60 s (24 atoms, 70 k-points, cell with vacuum) on 16 vCPUs, summing to 3.9 min.", "r²SCAN+rVV10 single point with band energies, 3 runs (24 atoms, cell with vacuum): from 70 s (70 k-points, bands at 22 k-points) to 80 s (60 k-points, bands at 18 k-points) on 16 vCPUs, summing to 3.7 min.", "Together these used 4.1 vCPU-hours.", "These runs were for 4 cuts of its faces together."]}}